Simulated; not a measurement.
{"formula": "SnPO4", "space_group": "C2/m", "property": "band gap", "method": {"name": "HSE06, without phonons or spin–orbit coupling, but for the values that name the coupling", "program": "dft", "known_error": "In our tests on crystals other than halides to which it gave 4 to 6 eV, HSE06 missed 14 measured band gaps by 0.4 eV on average, nearly always too narrow, and 28 edges of absorption by as much, either way."}, "notes": ["HSE06's band edges were sought on its k-mesh, at points where the ground state's bands lie at or near their edges, and where its own levels pointed to a narrower gap. So a place that symmetry doesn't fix is usually taken from those bands, and is only rough.", "The change that spin–orbit coupling makes to the gap is from HSE06 made self-consistent with it.", "Coordinates of k are in the reciprocal axes of the conventional cell."], "structure": {"cell": {"a": 8.092, "b": 5.29, "c": 7.502, "beta": 91.69}, "sites": [["Sn", "2a", 0, 0, 0], ["Sn", "2c", 0, 0, 0.5], ["P", "4i", 0.362, 0, 0.2181], ["O", "4i", 0.2435, 0, 0.0554], ["O", "4i", 0.2872, 0, 0.3994], ["O", "8j", 0.0261, 0.2605, 0.7983]], "relaxed_in": "r²SCAN", "starting_structure": "a calculated one from the Open Quantum Materials Database"}, "values": {"band_gap_eV": 4.56, "gap_type": "indirect", "valence_top_at": "near k = (0, 0.49, 0.5)", "conduction_bottom_at": "zone-boundary point k = (0, 0, 0.5)", "least_direct_gap_eV": 4.84, "least_direct_gap_at": "zone-boundary point k = (0, 0, 0.5)", "band_gap_with_spin_orbit_eV": 4.54, "least_direct_gap_with_spin_orbit_eV": 4.82}, "ground_state": {"method": "r²SCAN", "program": "dft", "energy_above_hull_meV_per_atom": 47, "band_gap_eV": 3.73, "band_gap_with_spin_orbit_eV": 3.71, "magnetic_order": "none"}, "notes_on_the_results": {"notes": ["The remaining notes are on the crystal's structure and ground state.", "The crystal lies 47 meV per atom above another structure of this formula, one built by analogy with a form of PbSnP₂O₈, in space group P2_1/c."]}, "run_times": {"this_property": ["HSE06 single point with band energies, 2 runs (12 atoms): 9 s (24 k-points, bands at 1 k-point) and 12 s (36 k-points, bands at 5 k-points) on 16 vCPUs (AMD EPYC).", "HSE06+SOC single point with band energies (12 atoms, 24 k-points, bands at 1 k-point): 54 s on 16 vCPUs (AMD EPYC).", "Together these used 20 vCPU-minutes."]}}